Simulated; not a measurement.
{"formula": "Ba2Y2Zn8O13", "space_group": "Cm", "property": "electric field gradients and quadrupole couplings", "method": {"name": "r²SCAN", "program": "dft", "known_error": "In our tests on 74 crystals, 83 quadrupole couplings of various elements lay typically 10% from the measured ones, and within 25% four times in five, though small ones can be far off."}, "notes": ["The gradients are for atoms at rest. Vzz is the tensor's principal value of largest size. A coupling is the size of eQVzz/h, for the isotope's tabulated quadrupole moment Q (Stone, IAEA, INDC(NDS)-0833, 2021). A site's number counts its element's sites in the structure's order.", "The remaining notes are on the crystal's structure and ground state.", "The gap of an oxide of Zn, Cd, In or tetravalent Sn in r²SCAN is often half the real one."], "caution": "Some of these results are doubtful; see the notes after them.", "structure": {"cell": {"a": 10.97, "b": 6.388, "c": 10.146, "beta": 90.23}, "sites": [["Ba", "2a", 0, 0, 0], ["Ba", "2a", 0.3312, 0, 0.4948], ["Y", "2a", 0.3061, 0, 0.1337], ["Y", "2a", 0.9953, 0, 0.6271], ["Zn", "2a", 0.5038, 0, 0.785], ["Zn", "2a", 0.6582, 0, 0.5516], ["Zn", "2a", 0.6858, 0, 0.065], ["Zn", "2a", 0.8381, 0, 0.3066], ["Zn", "4b", 0.0712, 0.2502, 0.3147], ["Zn", "4b", 0.2509, 0.2391, 0.8078], ["O", "2a", 0.1717, 0, 0.281], ["O", "2a", 0.1905, 0, 0.7101], ["O", "2a", 0.6616, 0, 0.2515], ["O", "2a", 0.674, 0, 0.7493], ["O", "2a", 0.8258, 0, 0.4964], ["O", "4b", 0.0486, 0.2704, 0.5032], ["O", "4b", 0.2091, 0.2314, -0.0024], ["O", "4b", 0.4174, 0.2591, 0.2154], ["O", "4b", 0.4294, 0.2631, 0.7912]], "relaxed_in": "r²SCAN", "starting_structure": "a calculated one from the Materials Project"}, "values": {"sites": {"Ba1": {"Vzz_1e21_V_per_m2": -7.87, "asymmetry": 0.48, "isotope": "137Ba", "quadrupole_coupling_size_MHz": 44.9, "highest_NQR_line_MHz": 23.3}, "Ba2": {"Vzz_1e21_V_per_m2": -10.2, "asymmetry": 0.13, "isotope": "137Ba", "quadrupole_coupling_size_MHz": 58.0, "highest_NQR_line_MHz": 29.1}, "Y1": {"Vzz_1e21_V_per_m2": 15.2, "asymmetry": 0.03}, "Y2": {"Vzz_1e21_V_per_m2": 3.59, "asymmetry": 0.11}, "Zn1": {"Vzz_1e21_V_per_m2": 20.4, "asymmetry": 0.13, "Vzz_axis": "at 88° to its shortest bond (to O)", "isotope": "67Zn", "quadrupole_coupling_size_MHz": 60.2, "highest_NQR_line_MHz": 18.0}, "Zn2": {"Vzz_1e21_V_per_m2": -4.87, "asymmetry": 0.61, "Vzz_axis": "along a", "isotope": "67Zn", "quadrupole_coupling_size_MHz": 14.4, "highest_NQR_line_MHz": 4.06}, "Zn3": {"Vzz_1e21_V_per_m2": 20.3, "asymmetry": 0.2, "Vzz_axis": "at 87° to its shortest bond (to O)", "isotope": "67Zn", "quadrupole_coupling_size_MHz": 60.0, "highest_NQR_line_MHz": 17.9}, "Zn4": {"Vzz_1e21_V_per_m2": -4.58, "asymmetry": 0.26, "Vzz_axis": "at 16° to its shortest bond (to O)", "isotope": "67Zn", "quadrupole_coupling_size_MHz": 13.5, "highest_NQR_line_MHz": 4.0}, "Zn5": {"Vzz_1e21_V_per_m2": -2.38, "asymmetry": 0.71, "Vzz_axis": "at 20° to its shortest bond (to O)", "isotope": "67Zn", "quadrupole_coupling_size_MHz": 7.01, "highest_NQR_line_MHz": 1.95}, "Zn6": {"Vzz_1e21_V_per_m2": 2.34, "asymmetry": 0.94, "Vzz_axis": "at 88° to its shortest bond (to O)", "isotope": "67Zn", "quadrupole_coupling_size_MHz": 6.9, "highest_NQR_line_MHz": 1.84}, "O1": {"Vzz_1e21_V_per_m2": -3.52, "asymmetry": 0.78, "isotope": "17O", "quadrupole_coupling_size_MHz": 2.18, "highest_NQR_line_MHz": 0.598}, "O2": {"Vzz_1e21_V_per_m2": -4.16, "asymmetry": 0.56, "isotope": "17O", "quadrupole_coupling_size_MHz": 2.57, "highest_NQR_line_MHz": 0.732}, "O3": {"Vzz_1e21_V_per_m2": 1.49, "asymmetry": 0.33, "isotope": "17O", "quadrupole_coupling_size_MHz": 0.924, "highest_NQR_line_MHz": 0.272}, "O4": {"Vzz_1e21_V_per_m2": 1.36, "asymmetry": 0.45, "isotope": "17O", "quadrupole_coupling_size_MHz": 0.844, "highest_NQR_line_MHz": 0.244}, "O5": {"Vzz_1e21_V_per_m2": 4.27, "asymmetry": 0.47, "isotope": "17O", "quadrupole_coupling_size_MHz": 2.64, "highest_NQR_line_MHz": 0.761}, "O6": {"Vzz_1e21_V_per_m2": -3.99, "asymmetry": 0.8, "isotope": "17O", "quadrupole_coupling_size_MHz": 2.47, "highest_NQR_line_MHz": 0.674}, "O7": {"Vzz_1e21_V_per_m2": 4.69, "asymmetry": 0.51, "isotope": "17O", "quadrupole_coupling_size_MHz": 2.9, "highest_NQR_line_MHz": 0.833}, "O8": {"Vzz_1e21_V_per_m2": -4.11, "asymmetry": 0.39, "isotope": "17O", "quadrupole_coupling_size_MHz": 2.55, "highest_NQR_line_MHz": 0.743}, "O9": {"Vzz_1e21_V_per_m2": 4.29, "asymmetry": 0.68, "isotope": "17O", "quadrupole_coupling_size_MHz": 2.66, "highest_NQR_line_MHz": 0.741}}}, "ground_state": {"method": "r²SCAN", "program": "dft", "energy_above_hull_meV_per_atom": 45, "magnetic_order": "none"}, "notes_on_the_results": {"notes": ["Where the asymmetry is near 1, Vzz's sign and axis say little.", "The remaining notes are on the crystal's structure and ground state.", "The crystal's relaxation moved far from the starting structure."]}, "run_times": {"this_property": ["r²SCAN single point with electric field gradients (25 atoms, 120 k-points): 25 s on 16 vCPUs (AMD EPYC)."]}}